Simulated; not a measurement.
{"formula": "TiCrAlC", "space_group": "P6_3/mmc", "property": "random alloy", "of": {"alloy": "(Ti1-xCrx)2AlC", "x": 0.5}, "method": {"name": "r²SCAN on a special quasirandom cell of 64 atoms, at 0 K and without the entropy of mixing", "program": "The DFT code, and icet 4.0 for the arrangement", "known_error": "We have no test on such alloys, and in our tests on eight alloys of two metals, the mixing energy missed the measured or fitted one by 17 meV per atom on average, and by 48 in Cu–Au."}, "notes": ["In our tests on metals, r²SCAN made strong magnets' moments 14% too large on average, and gave moments to many that have no magnetic order, which can also shift a mixing energy.", "The distances are means over each shared site's 3 nearest atoms.", "r²SCAN puts the magnetic metals Cr, Fe and Co too low in energy beside many of their compounds, so one that has been made can seem unstable, most of all where that element is among its competing phases. In our tests, the formation energies of CoSb, Co₂P, Zr₂Co, HfCo₂, FeGe, FeSi and Cr₃Si lay about 0.1 to 0.2 eV per atom above measured ones, but those of Pt's alloys with Cr or Fe (CrPt₃, FePt, FePt₃ and Fe₃Pt) lay about as far below."], "caution": "Some of these results are doubtful; see the notes after them.", "structure": {"cell": {"a": 2.944, "c": 13.264}, "sites": [[{"Ti": 0.5, "Cr": 0.5}, "4f", "1/3", "2/3", 0.5852], ["Al", "2c", "1/3", "2/3", 0.25], ["C", "2a", 0, 0, 0]], "relaxed_in": "r²SCAN", "starting_structure": "one between the relaxed Ti2AlC and Cr2AlC, both begun in the structure of Ti2AlC, which is a calculated one from the Materials Project"}, "values": {"mixing_energy_meV_per_atom": 29.8, "interaction_parameter_eV_per_shared_site": 0.239, "formation_energy_eV_per_atom": -0.432, "net_spin_moment_μB_per_atom": 0.0, "mean_sizes_of_spin_moments_in_atomic_spheres_μB": {"Cr": 1.29}, "density_g_per_cm3": 4.63, "volume_Å3_per_atom": 12.45, "volume_above_vegards_law_percent": -0.6, "mean_nearest_neighbour_distances_Å": {"Ti–C": 2.08, "Cr–C": 2.01}}, "ground_state": {"method": "r²SCAN", "program": "dft", "energy_above_hull_meV_per_atom": 174}, "notes_on_the_results": {"notes": ["Those differ slightly, which adds to the error of any difference between the runs, and can by itself fail a check.", "Among measured and predicted phases the hull is of CrAl (Pm-3m) and TiC (Fm-3m), and lies 144 meV per atom below the end members in this structure, from which the mixing energy is taken.", "The mixing energy takes the end members on the cell's own k-points, and would be 29.8 meV per atom with them on their usual meshes. In our tests on small cells of metals, the k-points left errors of up to 4 meV per atom in the mixing energy.", "The cell's spins were started in the antiferromagnetic order that was found for Cr2AlC. No other start was tried, so a lower state may exist, and a real alloy's spins may be disordered. The mixing energy is taken from each end member's own lowest state, which for Ti2AlC has no moments.", "The structure is the supercell's average, in Ti2AlC's symmetry, and the atoms lie up to 0.17 Å from its sites. A learned potential took the relaxation's first steps, and DFT finished it.", "The formation energy is relative to antiferromagnetic bcc Cr, ω-Ti (lower in r²SCAN than its usual form), fcc Al and graphite."]}, "run_times": {"this_property": ["r²SCAN single point, 5 runs (8 atoms): from 3 s (432 k-points, light settings) to 11 s (128 k-points, spin-polarised) on 4 vCPUs, summing to 36 s.", "r²SCAN relaxation (8 atoms, 432 k-points, 6 steps): 10 s on 4 vCPUs (Intel Xeon 6975P-C).", "r²SCAN single point with band energies (8 atoms, 507 k-points, bands at 164 k-points): 7 s on 4 vCPUs (AMD EPYC 9R45).", "The learned potential PET-OMat, first guess at the structure, which DFT may not use (8 atoms): 11 s on 4 vCPUs (AMD EPYC).", "r²SCAN single point, 12 runs (8 atoms): from 5 s (432 k-points, light settings) to 17 s (1,156 k-points, spin-polarised) on 4 vCPUs (AMD EPYC), summing to 2.1 min.", "r²SCAN single point, 10 runs (spin-polarised): from 8 s (16 atoms, 216 k-points, light settings) to 8.3 min (64 atoms, 128 k-points) on 16 vCPUs (AMD EPYC), summing to 10 min.", "r²SCAN relaxation, 7 runs (spin-polarised): from 11 s (8 atoms, 507 k-points, 7 steps) to 6.4 min (64 atoms, 60 k-points, 3 steps) on 16 vCPUs (AMD EPYC), summing to 8.0 min.", "r²SCAN single point (8 atoms, 432 k-points, spin-polarised, light settings): 2.2 min on 4 vCPUs (AMD EPYC).", "r²SCAN single point with band energies (16 atoms, 504 k-points, bands at 222 k-points, spin-polarised): 27 s on 16 vCPUs (AMD EPYC).", "The learned potential PET-OMat, relaxations of the shaken end members, with the choice of their supercell (64 atoms): 35 s on 4 vCPUs (AMD EPYC).", "icet and the learned potential PET-OMat, search for a special quasirandom structure, and its relaxation to start DFT from (64 atoms): 40 s on 4 vCPUs (AMD EPYC).", "r²SCAN relaxation, with its SCF unconverged (64 atoms, 60 k-points, spin-polarised, 1 step): 91 min on 16 vCPUs (AMD EPYC).", "r²SCAN relaxation, unconverged (64 atoms, 60 k-points, spin-polarised, 6 steps): 4.1 h on 32 vCPUs (Intel Xeon).", "r²SCAN relaxation, unconverged (64 atoms, 60 k-points, spin-polarised, 6 steps): 89 min on 16 vCPUs (AMD EPYC).", "Together these used 183 vCPU-hours.", "Its runs, timed or not, include those on its pure end members."]}}